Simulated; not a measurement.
{"formula": "ZnCoSnO4", "space_group": "Imma", "property": "lattice thermal conductivity", "of": {"temperature_K": 300}, "method": {"name": "the phonons' Boltzmann equation with three-phonon, four-phonon and isotope scattering but none by spins, and wave-like tunnelling between branches, on forces from r²SCAN+U", "program": "The DFT code, phono3py 4.13 and FourPhonon 1.3, with our own scripts for the force constants", "known_error": "In our test of r²SCAN near 300 K on 44 crystals that are bonded in three dimensions, it lay typically 13% above single crystals' measured values and 50% above polycrystals', and one in ten was off by a factor of 2. None of those was a metal or a magnet, or held hydrogen."}, "notes": ["The conductivity is a mean over directions, for the perfect lattice as it is at 0 K, whether or not that survives to this temperature.", "The force constants were fitted to the forces in 50 randomly displaced supercells, with Born charges found by perturbation theory with PBEsol+U, on the crystal as relaxed in that, with a U of 3.32 eV on Co.", "The forces are those of the antiferromagnetic state that was calculated, at 0 K. Heat that the spins carry is left out, and so is their scattering of phonons. That scattering would lower the lattice's part, above all where the spins are disordered. In our test at 300 K, MnF₂, MnO and MnTe, and NiO and Fe₂O₃ with a U, came out at 0.7 to 1.4 times their measured conductivities, but Cr₂O₃ at 3.4 times.", "The strongest bonds set the cubic forces' share, which says little of a loosely held atom.", "The carriers' medians are weighted by the heat that each mode carries, and that of the free path needn't be the product of the other two. These medians follow whichever modes still carry the heat, so more scattering can raise them.", "Branches are counted from the lowest at each wavevector.", "The phonons' mesh has 630 wavevectors, and a listed mode's share of the heat is that of all its equivalent wavevectors together. The modes nearest Γ also stand for the longer waves that the mesh misses, so their shares, and those of the lowest frequencies, depend on the mesh.", "Tunnelling between branches is in the conductivity, and is left out of the shares of the heat and of the medians.", "The crystal is taken as perfectly ordered, and any mixing of its elements on one kind of site, as in a solid solution, would usually lower the conductivity, and greatly if their masses differ widely.", "The heat capacity and the diffusivity too are the vibrations' alone.", "Wavevectors q are in the reciprocal axes of the conventional cell.", "The values leave out spin–orbit coupling.", "The remaining notes are on the crystal's structure and ground state.", "In our tests on oxides, the gap in r²SCAN with a U missed measured ones by 0.5 eV on average, and was about as often too wide as too narrow.", "r²SCAN+U can choose the wrong magnetic order, or give one to a crystal that really has none."], "structure": {"cell": {"a": 5.982, "b": 6.237, "c": 8.691}, "sites": [["Zn", "4e", 0, 0.25, 0.6405], ["Co", "4c", 0.25, 0.25, 0.25], ["Sn", "4a", 0, 0, 0], ["O", "8h", 0, 0.016, 0.2344], ["O", "8i", 0.2333, 0.25, 0.0015]], "relaxed_in": "r²SCAN+U (U = 2.3 eV on Co)", "starting_structure": "a calculated one from the Alexandria database"}, "values": {"conductivity_W_per_m_K": 21, "conductivity_by_axis_W_per_m_K": {"a": 19, "b": 25, "c": 20}, "isotopically_pure_conductivity_W_per_m_K": 22, "conductivity_in_100_nm_grains_W_per_m_K": 8.7, "conductivity_by_axis_within_one_100_nm_grain_W_per_m_K": {"a": 7.4, "b": 11, "c": 7.8}, "frequency_below_which_heat_is_carried_in_100_nm_grains_cm-1": {"50%": 87, "90%": 237}, "percent_of_heat_by_the_lowest_three_branches_in_100_nm_grains": 70, "lattice_thermal_diffusivity_mm2_per_s": 7.5, "isochoric_heat_capacity_MJ_per_m3_K": 2.8, "heat_carriers": {"median_free_path_nm": 170, "median_speed_km_per_s": 3.3, "median_lifetime_ps": 46, "percent_of_heat_capacity_that_carries_half_the_heat": 0.53}, "frequency_below_which_heat_is_carried_cm-1": {"50%": 61, "90%": 130}, "percent_of_heat_by_frequency_cm-1": {"0 to 25": 6, "25 to 50": 32, "50 to 75": 28, "75 to 100": 17, "100 to 125": 8, "125 to 150": 2, "150 to 175": 2, "175 to 200": 2, "200 to 225": 1, "over 225": 4}, "percent_of_heat_by_branch": {"1": 27, "2": 36, "3": 23, "4": 1, "5": 2, "6": 1, "7 to 42": 9}, "modes_that_carry_the_most_heat": [{"branch": 3, "at": "q = (0, 1/7, 0)", "equivalent_wavevectors": 2, "frequency_cm-1": 53, "speed_km_per_s": 6.8, "lifetime_ps": 84, "percent_of_heat": 3.1}, {"branch": 2, "at": "q = (0, 0, 1/5)", "equivalent_wavevectors": 2, "frequency_cm-1": 28, "speed_km_per_s": 3.6, "lifetime_ps": 290, "percent_of_heat": 3.0}, {"branch": 3, "at": "q = (1/9, 0, 0)", "equivalent_wavevectors": 2, "frequency_cm-1": 37, "speed_km_per_s": 5.9, "lifetime_ps": 140, "percent_of_heat": 2.9}, {"branch": 2, "at": "q = (1/9, 0, 0)", "equivalent_wavevectors": 2, "frequency_cm-1": 21, "speed_km_per_s": 3.4, "lifetime_ps": 440, "percent_of_heat": 2.9}, {"branch": 2, "at": "q = (0, 1/7, 0)", "equivalent_wavevectors": 2, "frequency_cm-1": 28, "speed_km_per_s": 3.7, "lifetime_ps": 250, "percent_of_heat": 2.7}, {"branch": 2, "at": "q = (1/9, 1/7, 1/5)", "equivalent_wavevectors": 8, "frequency_cm-1": 45, "speed_km_per_s": 3.5, "lifetime_ps": 90, "percent_of_heat": 2.5}, {"branch": 1, "at": "q = (0, 0, 1/5)", "equivalent_wavevectors": 2, "frequency_cm-1": 26, "speed_km_per_s": 3.3, "lifetime_ps": 290, "percent_of_heat": 2.5}, {"branch": 3, "at": "q = (1/9, 1/7, 1/5)", "equivalent_wavevectors": 8, "frequency_cm-1": 79, "speed_km_per_s": 6.1, "lifetime_ps": 30, "percent_of_heat": 2.4}], "heat_capacity_weighted_anharmonic_linewidth_percent_of_frequency": 1.4, "cubic_forces_at_classical_thermal_displacements_percent_of_harmonic": 16, "four_phonon_percent_of_heat_carrying_phonons_scattering": 4, "tunnelling_percent_of_conductivity": 2}, "ground_state": {"method": "r²SCAN+U", "program": "dft", "energy_above_hull_meV_per_atom": 0, "magnetic_order": "antiferromagnetic"}, "notes_on_the_results": {"notes": ["The conductivity would be 5% higher without four-phonon scattering, and unchanged in the relaxation-time approximation.", "Our own correction for the longest sound waves, which phono3py's mesh samples poorly, gives 17% of the conductivity.", "The grains' walls are taken to scatter every phonon. The conductivity in grains includes 0.38 W/(m K) of tunnelling, which was calculated again with the walls' scattering added to the modes' widths. The values by axis within one grain include tunnelling.", "By the fitted force constants, the lowest optical mode at Γ is 113 cm⁻¹, with 71% of its kinetic energy on Sn and 21% on Co; and the lowest mode of the waves that double the cell, at q = (1/2, 0, 1/2), is 73 cm⁻¹, with 53% of its kinetic energy on Sn, 18% on Zn, 17% on O and 12% on Co. A mode can be low because its atoms are heavy, so these shares needn't show which atom is held most loosely.", "A separate calculation of its harmonic spectrum, by frozen waves, found no imaginary mode at its own wavevectors."]}, "run_times": {"this_property": ["Drawing of randomly displaced supercells: 2 s on 4 vCPUs (AMD EPYC).", "r²SCAN+U single point, 54 runs (spin-polarised): from 53 s (112 atoms, 4 k-points) to 4.9 min (140 atoms, 12 k-points) on 16 vCPUs, summing to 1.7 h.", "PBEsol+U single point, 2 runs (28 atoms, 36 k-points, spin-polarised): 18 to 20 s each on 4 vCPUs (AMD EPYC).", "PBEsol+U single point, 2 runs (28 atoms, spin-polarised): 13 s (120 k-points) and 22 s (192 k-points) on 16 vCPUs (AMD EPYC).", "PBEsol+U search for the lowest filling of the orbitals (28 atoms, 8 k-points, spin-polarised, light settings): 1.9 min on 4 vCPUs (AMD EPYC).", "PBEsol+U relaxation (28 atoms, 72 k-points, spin-polarised, 5 steps): 19 s on 16 vCPUs (AMD EPYC).", "PBEsol+U single point with band energies, 2 runs (28 atoms, 120 k-points, spin-polarised): 21 s (bands at 4 k-points) and 35 s (bands at 102 k-points) on 16 vCPUs.", "PBEsol+U DFPT permittivity and Born charges with their ground state (28 atoms, 120 k-points, further k-points of its own for the field's response, spin-polarised): 7.8 min on 16 vCPUs (AMD EPYC).", "phono3py and FourPhonon, phonon Boltzmann transport with three-phonon scattering and randomly sampled four-phonon processes, after a fit of force constants to given forces (14 atoms, 630 three-phonon q-points): 5.9 min on 16 vCPUs (AMD EPYC).", "Together these used 32 vCPU-hours."]}}